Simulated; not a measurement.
{"formula": "Cd(H2PO2)2", "space_group": "C2/c", "property": "infrared spectrum", "method": {"name": "r²SCAN+rVV10, from the harmonic vibrations at Γ and the Born charges, with the response to a field in r²SCAN", "program": "dft", "known_error": "In our tests of r²SCAN on 200 measured infrared and Raman lines of 41 crystals, half of the frequencies were within 1.6% and nine in ten within 7%, soft ones worst, but no intensity was compared with a measurement."}, "notes": ["By symmetry, the optical modes are 16Ag + 17Bg, seen in Raman spectra alone; and 15Au + 15Bu, seen in infrared spectra alone.", "Only a few kinds of bond are examined in naming a mode's motion, so it may also stretch others.", "The lines are at their harmonic, transverse frequencies. Stability away from Γ wasn't calculated. Intensities are areas, averaged over directions and for a mole of the formula as it's written. A relative one has the largest as 100, and is null where symmetry forbids the line. Brackets give the direction of the field that is absorbed. Only the main shares of the kinetic energy are given.", "The remaining notes are on the crystal's structure and ground state.", "The gap in r²SCAN+rVV10 is typically 20 to 30% too narrow, by our tests."], "structure": {"cell": {"a": 15.118, "b": 5.468, "c": 6.397, "beta": 103.09}, "sites": [["Cd", "4e", 0, 0.1759, 0.25], ["H", "8f", 0.1706, 0.2114, 0.9423], ["H", "8f", 0.2215, 0.3005, 0.6512], ["P", "8f", 0.1427, 0.3095, 0.734], ["O", "8f", 0.0727, 0.1322, 0.6077], ["O", "8f", 0.1153, 0.4272, 0.246]], "relaxed_in": "r²SCAN+rVV10", "starting_structure": "a measured one from the Crystallography Open Database"}, "values": {"infrared_active_lines": 30, "strongest_line_cm-1": 1172, "its_intensity_km_per_mol": 1314, "total_intensity_km_per_mol": 4156, "highest_polar_longitudinal_frequency_cm-1": 2432, "lines": [{"frequency_cm-1": 54, "symmetry": "Bg", "relative_intensity": null, "raman_active": true, "kinetic_energy": "O 80%"}, {"frequency_cm-1": 69, "symmetry": "Ag", "relative_intensity": null, "raman_active": true, "kinetic_energy": "O 37%, P 33%, Cd 27%", "motion": "shifts H₂PO₂ groups"}, {"frequency_cm-1": 80, "symmetry": "Bg", "relative_intensity": null, "raman_active": true, "kinetic_energy": "Cd 59%, O 20%, P 19%"}, {"frequency_cm-1": 91, "symmetry": "Ag", "relative_intensity": null, "raman_active": true, "kinetic_energy": "O 51%, Cd 25%, P 23%", "motion": "shifts H₂PO₂ groups"}, {"frequency_cm-1": 96, "symmetry": "Bu (⊥ b)", "relative_intensity": 2, "raman_active": false, "kinetic_energy": "O 59%, Cd 25%"}, {"frequency_cm-1": 101, "symmetry": "Bu (⊥ b)", "relative_intensity": 1, "raman_active": false, "kinetic_energy": "O 62%, P 23%"}, {"frequency_cm-1": 106, "symmetry": "Au (∥ b)", "relative_intensity": 0, "raman_active": false, "kinetic_energy": "O 62%, P 28%", "motion": "shifts H₂PO₂ groups"}, {"frequency_cm-1": 115, "symmetry": "Ag", "relative_intensity": null, "raman_active": true, "kinetic_energy": "O 63%, Cd 29%"}, {"frequency_cm-1": 115, "symmetry": "Bg", "relative_intensity": null, "raman_active": true, "kinetic_energy": "O 50%, Cd 38%"}, {"frequency_cm-1": 127, "symmetry": "Bg", "relative_intensity": null, "raman_active": true, "kinetic_energy": "Cd 39%, O 37%, P 23%"}, {"frequency_cm-1": 129, "symmetry": "Au (∥ b)", "relative_intensity": 6, "raman_active": false, "kinetic_energy": "O 55%, Cd 30%"}, {"frequency_cm-1": 138, "symmetry": "Au (∥ b)", "relative_intensity": 0, "raman_active": false, "kinetic_energy": "O 53%, P 42%", "motion": "shifts H₂PO₂ groups"}, {"frequency_cm-1": 164, "symmetry": "Bu (⊥ b)", "relative_intensity": 11, "raman_active": false, "kinetic_energy": "O 42%, P 31%, H 19%", "motion": "turns H₂PO₂ groups"}, {"frequency_cm-1": 170, "symmetry": "Bg", "relative_intensity": null, "raman_active": true, "kinetic_energy": "P 47%, O 39%"}, {"frequency_cm-1": 177, "symmetry": "Ag", "relative_intensity": null, "raman_active": true, "kinetic_energy": "O 49%, P 38%", "motion": "turns H₂PO₂ groups"}, {"frequency_cm-1": 180, "symmetry": "Au (∥ b)", "relative_intensity": 0, "raman_active": false, "kinetic_energy": "P 49%, O 28%, H 22%", "motion": "turns H₂PO₂ groups"}, {"frequency_cm-1": 183, "symmetry": "Bu (⊥ b)", "relative_intensity": 1, "raman_active": false, "kinetic_energy": "O 44%, P 36%"}, {"frequency_cm-1": 207, "symmetry": "Ag", "relative_intensity": null, "raman_active": true, "kinetic_energy": "P 47%, O 45%", "motion": "shifts H₂PO₂ groups"}, {"frequency_cm-1": 214, "symmetry": "Bg", "relative_intensity": null, "raman_active": true, "kinetic_energy": "P 42%, O 28%, Cd 16%"}, {"frequency_cm-1": 222, "symmetry": "Bg", "relative_intensity": null, "raman_active": true, "kinetic_energy": "O 44%, Cd 28%, P 24%", "motion": "stretches Cd–O"}, {"frequency_cm-1": 245, "symmetry": "Bu (⊥ b)", "relative_intensity": 7, "raman_active": false, "kinetic_energy": "Cd 40%, O 35%, P 21%", "motion": "stretches Cd–O"}, {"frequency_cm-1": 252, "symmetry": "Ag", "relative_intensity": null, "raman_active": true, "kinetic_energy": "O 48%, P 27%"}, {"frequency_cm-1": 252, "symmetry": "Au (∥ b)", "relative_intensity": 2, "raman_active": false, "kinetic_energy": "O 56%, P 22%, Cd 16%", "motion": "turns H₂PO₂ groups"}, {"frequency_cm-1": 281, "symmetry": "Bu (⊥ b)", "relative_intensity": 9, "raman_active": false, "kinetic_energy": "O 77%", "motion": "turns H₂PO₂ groups"}, {"frequency_cm-1": 297, "symmetry": "Ag", "relative_intensity": null, "raman_active": true, "kinetic_energy": "O 75%", "motion": "turns H₂PO₂ groups"}, {"frequency_cm-1": 303, "symmetry": "Bg", "relative_intensity": null, "raman_active": true, "kinetic_energy": "O 71%", "motion": "turns H₂PO₂ groups"}, {"frequency_cm-1": 342, "symmetry": "Au (∥ b)", "relative_intensity": 2, "raman_active": false, "kinetic_energy": "O 87%", "motion": "turns H₂PO₂ groups"}, {"frequency_cm-1": 444, "symmetry": "Bu (⊥ b)", "relative_intensity": 10, "raman_active": false, "kinetic_energy": "O 73%, P 25%", "motion": "bends H₂PO₂ groups"}, {"frequency_cm-1": 449, "symmetry": "Bg", "relative_intensity": null, "raman_active": true, "kinetic_energy": "O 70%, P 26%", "motion": "bends H₂PO₂ groups"}, {"frequency_cm-1": 455, "symmetry": "Au (∥ b)", "relative_intensity": 4, "raman_active": false, "kinetic_energy": "O 73%, P 23%", "motion": "bends H₂PO₂ groups"}, {"frequency_cm-1": 468, "symmetry": "Ag", "relative_intensity": null, "raman_active": true, "kinetic_energy": "O 75%, P 23%", "motion": "bends H₂PO₂ groups"}, {"frequency_cm-1": 798, "symmetry": "Bu (⊥ b)", "relative_intensity": 18, "raman_active": false, "kinetic_energy": "H 69%, P 19%", "motion": "bends H₂PO₂ groups"}, {"frequency_cm-1": 809, "symmetry": "Ag", "relative_intensity": null, "raman_active": true, "kinetic_energy": "H 71%, P 18%", "motion": "bends H₂PO₂ groups"}, {"frequency_cm-1": 810, "symmetry": "Au (∥ b)", "relative_intensity": 0, "raman_active": false, "kinetic_energy": "H 66%, P 19%, O 15%", "motion": "bends H₂PO₂ groups"}, {"frequency_cm-1": 823, "symmetry": "Bg", "relative_intensity": null, "raman_active": true, "kinetic_energy": "H 68%, P 18%", "motion": "bends H₂PO₂ groups"}, {"frequency_cm-1": 920, "symmetry": "Au (∥ b)", "relative_intensity": 0, "raman_active": false, "kinetic_energy": "H 95%", "motion": "bends H₂PO₂ groups"}, {"frequency_cm-1": 921, "symmetry": "Bg", "relative_intensity": null, "raman_active": true, "kinetic_energy": "H 94%", "motion": "bends H₂PO₂ groups"}, {"frequency_cm-1": 921, "symmetry": "Bu (⊥ b)", "relative_intensity": 0, "raman_active": false, "kinetic_energy": "H 95%", "motion": "bends H₂PO₂ groups"}, {"frequency_cm-1": 924, "symmetry": "Ag", "relative_intensity": null, "raman_active": true, "kinetic_energy": "H 95%", "motion": "bends H₂PO₂ groups"}, {"frequency_cm-1": 1024, "symmetry": "Bu (⊥ b)", "relative_intensity": 65, "raman_active": false, "kinetic_energy": "O 73%, P 26%", "motion": "stretches P–O"}, {"frequency_cm-1": 1026, "symmetry": "Au (∥ b)", "relative_intensity": 6, "raman_active": false, "kinetic_energy": "O 72%, P 26%", "motion": "stretches P–O"}, {"frequency_cm-1": 1055, "symmetry": "Bg", "relative_intensity": null, "raman_active": true, "kinetic_energy": "O 73%, P 23%", "motion": "stretches P–O"}, {"frequency_cm-1": 1071, "symmetry": "Bu (⊥ b)", "relative_intensity": 1, "raman_active": false, "kinetic_energy": "H 84%", "motion": "bends H₂PO₂ groups"}, {"frequency_cm-1": 1076, "symmetry": "Ag", "relative_intensity": null, "raman_active": true, "kinetic_energy": "H 51%, O 39%", "motion": "bends H₂PO₂ groups"}, {"frequency_cm-1": 1083, "symmetry": "Ag", "relative_intensity": null, "raman_active": true, "kinetic_energy": "H 43%, O 41%, P 16%"}, {"frequency_cm-1": 1086, "symmetry": "Bg", "relative_intensity": null, "raman_active": true, "kinetic_energy": "H 87%", "motion": "bends H₂PO₂ groups"}, {"frequency_cm-1": 1088, "symmetry": "Au (∥ b)", "relative_intensity": 12, "raman_active": false, "kinetic_energy": "H 90%", "motion": "bends H₂PO₂ groups"}, {"frequency_cm-1": 1139, "symmetry": "Bu (⊥ b)", "relative_intensity": 7, "raman_active": false, "kinetic_energy": "H 97%", "motion": "bends H₂PO₂ groups"}, {"frequency_cm-1": 1144, "symmetry": "Au (∥ b)", "relative_intensity": 2, "raman_active": false, "kinetic_energy": "H 90%", "motion": "bends H₂PO₂ groups"}, {"frequency_cm-1": 1152, "symmetry": "Bg", "relative_intensity": null, "raman_active": true, "kinetic_energy": "H 80%", "motion": "bends H₂PO₂ groups"}, {"frequency_cm-1": 1154, "symmetry": "Bu (⊥ b)", "relative_intensity": 7, "raman_active": false, "kinetic_energy": "O 61%, P 33%", "motion": "stretches P–O antisymmetrically"}, {"frequency_cm-1": 1157, "symmetry": "Ag", "relative_intensity": null, "raman_active": true, "kinetic_energy": "H 78%", "motion": "bends H₂PO₂ groups"}, {"frequency_cm-1": 1165, "symmetry": "Bg", "relative_intensity": null, "raman_active": true, "kinetic_energy": "O 49%, P 32%, H 19%", "motion": "stretches P–O antisymmetrically"}, {"frequency_cm-1": 1166, "symmetry": "Ag", "relative_intensity": null, "raman_active": true, "kinetic_energy": "O 51%, P 32%, H 17%", "motion": "stretches P–O antisymmetrically"}, {"frequency_cm-1": 1172, "symmetry": "Au (∥ b)", "relative_intensity": 100, "raman_active": false, "kinetic_energy": "O 56%, P 38%", "motion": "stretches P–O antisymmetrically"}, {"frequency_cm-1": 2417, "symmetry": "Bu (⊥ b)", "relative_intensity": 20, "raman_active": false, "kinetic_energy": "H 97%", "motion": "stretches P–H"}, {"frequency_cm-1": 2417, "symmetry": "Bg", "relative_intensity": null, "raman_active": true, "kinetic_energy": "H 97%", "motion": "stretches P–H"}, {"frequency_cm-1": 2421, "symmetry": "Au (∥ b)", "relative_intensity": 1, "raman_active": false, "kinetic_energy": "H 96%", "motion": "stretches P–H antisymmetrically"}, {"frequency_cm-1": 2422, "symmetry": "Ag", "relative_intensity": null, "raman_active": true, "kinetic_energy": "H 97%", "motion": "stretches P–H"}, {"frequency_cm-1": 2425, "symmetry": "Bu (⊥ b)", "relative_intensity": 17, "raman_active": false, "kinetic_energy": "H 97%", "motion": "stretches P–H"}, {"frequency_cm-1": 2426, "symmetry": "Au (∥ b)", "relative_intensity": 2, "raman_active": false, "kinetic_energy": "H 98%", "motion": "stretches P–H symmetrically"}, {"frequency_cm-1": 2437, "symmetry": "Ag", "relative_intensity": null, "raman_active": true, "kinetic_energy": "H 97%", "motion": "stretches P–H"}, {"frequency_cm-1": 2442, "symmetry": "Bg", "relative_intensity": null, "raman_active": true, "kinetic_energy": "H 97%", "motion": "stretches P–H"}]}, "ground_state": {"method": "r²SCAN+rVV10", "program": "dft", "energy_above_hull_meV_per_atom": 50, "magnetic_order": "none"}, "notes_on_the_results": {"notes": ["The Born charges, as means over directions and each element's atoms, are 2.50 for Cd, −0.23 for H, 2.38 for P and −1.58 for O. A line's dipole needn't follow from the mean Born charges, since their principal values run from 1.68 to 3.19 for P and from −2.53 to −0.95 for O."]}, "run_times": {"this_property": ["r²SCAN+rVV10 finite-difference Γ-point phonons with their ground state (22 atoms, 48 k-points): 2.1 min on 16 vCPUs (AMD EPYC).", "r²SCAN DFPT permittivity and Born charges with their ground state (22 atoms, 48 k-points, further k-points of its own for the field's response): 12 s on 16 vCPUs (AMD EPYC).", "Together these used 37 vCPU-minutes."]}}